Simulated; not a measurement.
{"formula": "SrH2", "space_group": "Pnma", "property": "electronic permittivity and Born charges", "method": {"name": "HSE06 perturbation theory, with the ions held, on the structure from r²SCAN", "program": "dft", "known_error": "In our tests of HSE06 on 19 crystals without moments, the electronic permittivity was typically 2% from the measured one, and at worst 35% too low."}, "notes": ["The indices and the reflectance, at normal incidence, hold well below the gap and above the vibrations, and the polarisability is by Clausius and Mossotti's relation. A single permittivity is a mean over directions, and the single index and the reflectance follow from the mean electronic permittivity. The principal indices are listed lowest first, and the birefringence is their spread.", "Tensors have x along a and y in the plane of a and b, and a Born tensor is that of the atom at its site's listed position, with a row for each direction of the field. An element's sites are numbered in the structure's order.", "The structure's stability wasn't tested in HSE06.", "The remaining notes are on the crystal's structure and ground state.", "The gap in r²SCAN is typically 20 to 30% too narrow, by our tests."], "values": {"electronic_permittivity": 3.77, "refractive_index": 1.94, "principal_refractive_indices": [1.926, 1.937, 1.959], "birefringence": 0.034, "reflectance_below_the_gap": 0.102, "electronic_polarisability_Å3_per_formula_unit": 5.1, "electronic_permittivity_tensor": [[3.75, 0, 0], [0, 3.71, 0], [0, 0, 3.84]], "born_charges_e": [{"site": "Sr", "mean": 2.01, "tensor": [[2.0, 0, 0], [0, 1.98, 0], [0.08, 0, 2.05]]}, {"site": "H1", "mean": -0.97, "tensor": [[-0.98, 0, 0.02], [0, -0.92, 0], [0.04, 0, -1.02]]}, {"site": "H2", "mean": -1.04, "tensor": [[-1.02, 0, -0.02], [0, -1.06, 0], [-0.05, 0, -1.02]]}]}, "structure": {"cell": {"a": 6.347, "b": 3.842, "c": 7.301}, "sites": [["Sr", "4c", 0.2393, 0.25, 0.1119], ["H", "4c", 0.3551, 0.25, 0.4281], ["H", "4c", 0.473, 0.25, 0.8224]], "relaxed_in": "r²SCAN", "starting_structure": "a measured one, of the deuterated compound, from the Crystallography Open Database"}, "ground_state": {"method": "r²SCAN", "program": "dft", "energy_above_hull_meV_per_atom": 0, "magnetic_order": "none"}, "run_times": {"this_property": ["HSE06 single point (12 atoms, 16 k-points): 6 s on 16 vCPUs (AMD EPYC).", "HSE06 DFPT permittivity and Born charges with their ground state (12 atoms, 16 k-points, further k-points of its own for the field's response): 25 s on 16 vCPUs (AMD EPYC).", "Together these used 8.3 vCPU-minutes."]}}